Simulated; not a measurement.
{"subject": "Diffusion of one N adatom on Ti(0001)", "series": ["Adatoms on Ti(0001), in which the adatom changes", "N adatoms on metals' close-packed faces, in which the substrate's metal changes"], "substrate": "The cell has Ti₆₄ and one adatom, in 11.60 × 11.60 Å at 60°, and is 22.2 Å high. It was cut from the hcp crystal (a = 2.901 Å in PBEsol, and r²SCAN+rVV10's c/a of 1.580), with close-packed rows along x, and its lowest 32 atoms are held. In PBEsol the slab's moments of over 0.3 μB are all parallel. The clean slab was relaxed in each semilocal method, also from one random shake, which found nothing lower by over 0.02 eV. No other reconstruction was tried, whatever the real face does.", "method": {"PBEsol": "Plane-wave PAW in the DFT code, with a cutoff of 510 eV (the middle of a smooth one), 3 × 3 k-points centred on Γ, Gaussian smearing of 0.15 eV extrapolated to zero, and a dipole correction. Spin is collinear, with a free moment. Each site and saddle is converged to 0.03 eV/Å on DFT's own forces, and each saddle's DFT curvature along its path is negative or nearly zero, unless a doubt says otherwise. Forces had an SCF tolerance of 1e-6 eV an atom, which is looser than the default. Each energy had the default, and the program's search for lower electronic states. In a magnetic slab that search keeps the order of the slab's moments.", "r²SCAN+rVV10": "Converged in the same way at its own lattice constant (+0.9%), with a cutoff of 510 eV. It had a search of its own, from PBEsol's paths. Its search took in a site that another search had found, and that proved lower in this method.", "RPBE": "Converged in the same way at its own lattice constant (+2.3%), with a cutoff of 510 eV. PBEsol's points didn't give its barriers, so it had a search of its own, from those paths.", "search": "The learned potential PET-MAD-S v1.6.0, corrected to this case's 24 PBEsol points, proposed the structures. From 6 unlike places it found 3 sites and traced 4 paths between sites. Exchange with the surface's atoms isn't covered. Every energy here is DFT's, but which sites a saddle joins, and the stability of each point in other directions, rest on that corrected potential.", "left_out": "The energies have no zero-point or thermal part, and no spin–orbit coupling. The cell is neutral, and the surface has no defects but those named."}, "known_errors": ["Against 87 measured barriers on flat faces, mostly of metals, r²SCAN+rVV10's median error is 26% (0.08 eV), more often too high than too low, which misses our mark of 20%. Between cases that share an adatom or a substrate and differ by over 0.1 eV, it has the right order in 169 of 186 pairs, with a mean error of 47% of the mean difference. The measurements have errors too, and those of different laboratories sometimes differ severalfold. On the 67 that all three have, the median errors are 25% in r²SCAN+rVV10, 26% in PBEsol and 19% in RPBE.", "Against 26 measured adsorption energies of metal atoms, nearly all on metals, r²SCAN+rVV10's median error is 26% (0.53 eV; always guessing the measured median gives 15%), and it binds too strongly in 21. That misses our mark of 10%.", "A harder search from other starts, begun on another potential, was made for 24 random cases of this sort. It changed none of 31 barriers by over 0.03 eV, and 2 more had a value in only one of the searches. Rearranged structures are only met by chance, and it met one over 0.1 eV below the usual search's lowest in 1 of those cases. In one its lowest site was 1.6 eV (20%) higher.", "In 15 random cases on flat metals, two more layers with a finer k-mesh and more vacuum changed barriers by a mean of 0.01 eV (2% of their mean size) and at most 0.03 eV, and adsorption energies by a mean of 0.04 eV (1% or less of their mean size) and at most 0.14 eV. In 1 case the larger cell gave no barrier. In one more the two cells' lowest sites were unlike structures, 2.8 eV apart.", "In 11 random cases on flat metals, a wider cell changed barriers by a mean of 0.01 eV (3% of their mean size) and at most 0.07 eV, and adsorption energies by a mean of 0.04 eV (1% of their mean size) and at most 0.11 eV. In one more the two cells' lowest sites were unlike structures, 1.1 eV apart."], "meanings": "An adsorption energy is from the clean slab and the free atom, and is negative where the atom binds. A barrier for hopping is the highest saddle on the lowest route that was found from the adatom's lowest site to a copy of it, less that site's energy. A structure counts as rearranged, and not as a site, if an atom of the slab has left its place, or if the adatom lies over 2 Å below where it would touch the slab from above (by covalent radii).", "doubts": ["Some of these results are doubtful; see the notes after them."], "energies_eV": {"barrier for hopping, in the easiest direction": {"PBEsol": 0.475, "r²SCAN+rVV10": 0.47, "RPBE": 0.614}, "adsorption energy": {"PBEsol": -8.556, "r²SCAN+rVV10": -7.816, "RPBE": -7.647}}, "agreement_between_methods": ["The barrier for hopping spans 0.144 eV among these 3 methods, or 28% of their mean size.", "The adsorption energy spans 0.909 eV among these 3 methods, or 11% of their mean size.", "They agree on the sign of each energy that more than one of them gives."], "rates_per_second": {"about": "At 25, 100, 250 and 400 °C, for crossing one copy of that saddle from the site that its barrier counts from, by transition-state theory with no tunnelling or recrossing. Every method takes PBEsol's prefactors, which treat the adatom alone, on a held slab, as a quantum harmonic oscillator. The prefactors haven't been checked against measurements, and an error of 0.1 eV in a barrier changes a rate 49-fold at 25 °C and 5.6-fold at 400 °C.", "hopping, in the easiest direction": {"prefactor": "1.2e13, 1.1e13, 1.1e13, 1.1e13 (from vibrations of 10.1, 12.3 and 19.3 THz at the site, and 15.0 and 15.7 THz across the saddle)", "PBEsol": "1.1e5, 4.3e6, 2.8e8, 2.9e9", "r²SCAN+rVV10": "1.4e5, 5.1e6, 3.2e8, 3.2e9", "RPBE": "5.0e2, 5.7e4, 1.3e7, 2.7e8", "fastest_over_slowest": "2.7e2, 88, 24, 12"}}, "routes_in_PBEsol": {"barrier for hopping, in the easiest direction": "Routes of this height span the whole plane. On the corrected potential one of them has 3 moves, of 0.6, 0.6 and 1.8 Å, and advances by (2.9, 0.0) Å."}, "sites_and_saddles_in_PBEsol": {"lowest site": {"place": "0.2 Å from a bridge", "nearest_neighbours_A": "2 Ti at 1.93, 1 Ti at 2.05, 1 Ti at 2.18, 1 Ti at 2.23", "height_over_the_clean_slab's_outermost_atom_A": 0.27, "most_displaced_atom_of_the_slab": "Ti, by 0.59 Å", "adatom's_Hirshfeld_moment_muB_along_the_top_layer's": 0.0, "change_in_the_work_function_eV": -0.07, "atoms_around_the_adatom_A": "N 0.00 0.00 0.00; Ti 1.19 -1.51 -0.14; Ti -0.71 1.78 -0.14; Ti -1.77 -1.02 -0.14; Ti 1.86 1.07 -0.40; Ti -0.28 -0.16 -2.21; Ti 0.88 2.33 -2.47; Ti 2.46 -0.40 -2.47; Ti -0.52 -3.76 -0.35; Ti -3.52 1.43 -0.35; Ti 0.92 -2.85 -2.51; Ti -2.01 2.22 -2.51; Ti -3.28 -0.32 -2.39; Ti -1.92 -2.68 -2.39; Ti 3.96 -1.18 -0.30; Ti 0.96 4.02 -0.30"}, "saddle of the hop": {"energy_over_the_lowest_site_eV": 0.475, "place": "a bridge", "nearest_neighbours_A": "2 Ti at 1.91, 1 Ti at 2.07", "height_over_the_clean_slab's_outermost_atom_A": 0.84, "most_displaced_atom_of_the_slab": "Ti, by 0.48 Å", "adatom's_Hirshfeld_moment_muB_along_the_top_layer's": 0.0, "change_in_the_work_function_eV": -0.08, "adatom's_rough_share_of_the_motion_along_the_path": 0.59, "atoms_around_the_adatom_A": "N 0.00 0.00 0.00; Ti -0.96 1.29 -1.03; Ti 0.64 -1.48 -1.03; Ti 1.72 0.99 -0.56; Ti -1.98 -1.14 -0.58; Ti -0.84 -0.49 -3.11; Ti 0.69 2.06 -3.01; Ti 2.13 -0.43 -3.01; Ti 0.67 3.73 -0.86; Ti 3.57 -1.29 -0.87; Ti -3.80 1.25 -0.82; Ti -0.81 -3.92 -0.82"}, "other site 1": {"energy_over_the_lowest_site_eV": 0.023, "place": "an hcp hollow (above an atom of the second layer)", "nearest_neighbours_A": "3 Ti at 1.89", "height_over_the_clean_slab's_outermost_atom_A": 0.42, "most_displaced_atom_of_the_slab": "Ti, by 0.27 Å", "adatom's_Hirshfeld_moment_muB_along_the_top_layer's": 0.0, "change_in_the_work_function_eV": -0.07, "atoms_around_the_adatom_A": "N 0.00 0.00 0.00; Ti 0.00 1.87 -0.23; Ti 1.62 -0.94 -0.23; Ti -1.62 -0.94 -0.23; Ti 0.00 0.00 -2.29; Ti 2.94 1.69 -0.51; Ti -2.94 1.69 -0.51; Ti 0.00 -3.39 -0.51; Ti 2.86 -0.04 -2.58; Ti 1.40 2.50 -2.58; Ti -1.47 -2.46 -2.58; Ti -2.87 -0.04 -2.58; Ti -1.40 2.50 -2.58; Ti 1.47 -2.46 -2.58"}}, "in_the_other_searches": {"r²SCAN+rVV10": {"lowest site": {"place": "an fcc hollow (above no atom of the second layer)", "nearest_neighbours_A": "3 Ti at 1.89", "size_of_the_adatom's_moment_muB": 0.03}, "saddle of the easiest hop": {"place": "a bridge", "nearest_neighbours_A": "2 Ti at 1.88, 1 Ti at 2.16", "size_of_the_adatom's_moment_muB": 0.05}}, "RPBE": {"lowest site": {"place": "an fcc hollow (above no atom of the second layer)", "nearest_neighbours_A": "3 Ti at 1.91", "size_of_the_adatom's_moment_muB": 0.01}, "saddle of the easiest hop": {"place": "a bridge", "nearest_neighbours_A": "2 Ti at 1.90, 1 Ti at 2.28", "size_of_the_adatom's_moment_muB": 0.02}}}, "clean_surface": {"work_function_eV": {"PBEsol": 4.47, "r²SCAN+rVV10": 4.04, "RPBE": 4.0}, "top_layer's_d_band_centre_from_the_Fermi_level_eV": {"PBEsol": {"Ti": 1.05}}, "largest_Hirshfeld_moment_of_an_atom_muB": {"PBEsol": 0.77, "r²SCAN+rVV10": 1.68, "RPBE": 1.19}}, "free_atom": {"moment_muB": {"PBEsol": 3.0, "r²SCAN+rVV10": 3.0, "RPBE": 3.0}}, "notes_on_the_results": {"doubts": ["For the lowest site, saddle of the hop, other site 1 and clean slab, the program warned in PBEsol that it couldn't confirm the electronic state as the lowest."]}, "run_times": ["r²SCAN+rVV10 relaxation of a bulk metal in the DFT code (2 atoms): 12 s on 8 vCPUs (AMD EPYC).", "r²SCAN+rVV10 relaxation of a clean slab (64 atoms): 1,138 s on 16 vCPUs (AMD EPYC).", "PBEsol relaxation of a bulk metal in the DFT code (2 atoms): 9 s on 8 vCPUs (AMD EPYC).", "PBEsol relaxation of a clean slab, 2 runs (64 atoms): 132 to 874 s each on 16 vCPUs (AMD EPYC).", "search for sites and paths on the learned potential PET-MAD-S v1.6.0 (65 atoms): 177 s on 8 vCPUs (Intel Xeon).", "PBEsol single points that steer the search in the DFT code, 5 runs (65 atoms): 236 to 652 s each on 16 vCPUs (AMD EPYC, AMD EPYC 9755, Intel Xeon, Intel Xeon 6975P-C, Intel Xeon Platinum 8488C).", "search for sites and paths on the learned potential PET-MAD-S v1.6.0, corrected to the DFT points so far, 11 runs (65 atoms): 89 to 445 s each on 8 vCPUs (AMD EPYC, Intel Xeon).", "PBEsol points that settle a minimum, and its search for lower states, in the DFT code, 2 runs (65 atoms): 1,940 to 2,938 s each on 16 vCPUs (Intel Xeon, Intel Xeon 6975P-C).", "PBEsol points that settle a saddle, and its search for lower states, in the DFT code, 2 runs (65 atoms): 1,840 to 2,159 s each on 16 vCPUs (Intel Xeon).", "PBEsol single point of a clean slab, with the search for lower states, in the DFT code (64 atoms): 3,284 s on 16 vCPUs (Intel Xeon).", "PBEsol states of a free atom in the DFT code (1 atoms): 15 s on 8 vCPUs (AMD EPYC).", "PBEsol single points for the adatom's vibrations in the DFT code, 2 runs (65 atoms): 441 to 750 s each on 16 vCPUs (AMD EPYC, AMD EPYC 9755).", "r²SCAN+rVV10 single point of a clean slab, with the search for lower states, in the DFT code (64 atoms): 894 s on 16 vCPUs (Intel Xeon).", "r²SCAN+rVV10 states of a free atom in the DFT code (1 atoms): 41 s on 8 vCPUs (AMD EPYC).", "r²SCAN+rVV10 points that settle a minimum, and its search for lower states, in the DFT code, 2 runs (65 atoms): 678 to 1,145 s each on 16 vCPUs (AMD EPYC, Intel Xeon).", "r²SCAN+rVV10 points that settle a saddle, and its search for lower states, in the DFT code (65 atoms): 1,280 s on 16 vCPUs (Intel Xeon 6975P-C).", "RPBE relaxation of a bulk metal in the DFT code (2 atoms): 9 s on 8 vCPUs (AMD EPYC).", "RPBE relaxation of a clean slab, 2 runs (64 atoms): 93 to 278 s each on 16 vCPUs (AMD EPYC).", "RPBE single point of a clean slab, with the search for lower states, in the DFT code (64 atoms): 366 s on 16 vCPUs (AMD EPYC).", "RPBE states of a free atom in the DFT code (1 atoms): 16 s on 8 vCPUs (AMD EPYC).", "RPBE points that settle a minimum, and its search for lower states, in the DFT code, 3 runs (65 atoms): 796 to 1,765 s each on 16 vCPUs (AMD EPYC, Intel Xeon).", "RPBE points that settle a saddle, and its search for lower states, in the DFT code (65 atoms): 999 s on 16 vCPUs (AMD EPYC).", "RPBE single points that steer the search in the DFT code, 2 runs (65 atoms): 154 to 530 s each on 16 vCPUs (Intel Xeon, Intel Xeon 6975P-C).", "PBEsol points that settle a minimum, and its search for lower states, in the DFT code (65 atoms): 73 s on one H100.", "r²SCAN+rVV10 points that settle a minimum, and its search for lower states, in the DFT code (65 atoms): 41 s on one H100.", "r²SCAN+rVV10 single points that steer the search in the DFT code, 2 runs (65 atoms): 13 to 15 s each on one H100."]}